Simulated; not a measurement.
{"formula": "Y6ScSe8", "space_group": "Fm-3m", "property": "electron–phonon coupling and superconductivity", "method": {"name": "Harmonic phonons and their coupling to the electrons by linear response in r²SCAN, without spin–orbit coupling, and then the isotropic Eliashberg equations, with an assumed μ* of 0.13, the conventional value (arXiv:cond-mat/9604124), which we take at the phonons' root mean square energy", "program": "dft", "known_error": "In our tests on 39 superconductors it gave 0.3 to 5.5 times the measured transition temperature, and typically 1.3 times, on 20 its λ was typically 1.5 times the value inferred from experiment, and a few metals that hardly superconduct, or don't, got transitions of up to 12 K."}, "notes": ["The mesh of phonons stands for a supercell 11 Å wide. The electrons' smearing of 0.4 eV, with which the phonons were calculated, can hide a weak charge-density wave. For the sums over the Fermi surface, the phonons and their coupling were interpolated onto a much denser mesh.", "Our own script gets the gap at 0 K, which is Δ and not 2Δ, from the isotropic transition by Mitrović's fit, the coherence length from that gap, and the penetration depth from λ and the plasma energy, as means over directions for a crystal without defects."], "caution": "Some of these results are doubtful; see the notes after them.", "values": {"electron_phonon_coupling_lambda": 0.42, "lambda_by_the_element_that_moves": {"Y": 0.21, "Sc": 0.02, "Se": 0.19}, "three_lowest_branches_share_of_lambda_percent": 5, "most_strongly_coupled_share_of_the_zone_that_gives_half_of_lambda_percent": 45, "superconducting_temperature_K": 0.38, "superconducting_temperature_at_other_mu_star_K": {"0.10": 0.81, "0.16": 0.14}, "superconducting_temperature_anisotropic_K": 0.58, "superconducting_temperature_by_mcmillans_formula_K": 0.42, "superconducting_temperature_by_allen_and_dynes_formula_K": 0.43, "superconducting_gap_meV": 0.057, "london_penetration_depth_nm": 56, "coherence_length_nm": 1700, "sommerfeld_coefficient_with_phonon_enhancement_mJ_per_K2_per_mol_of_formula_units": 20, "states_of_both_spins_at_fermi_level_per_eV_per_atom": 0.39, "plasma_energy_eV": 4.2, "root_mean_square_fermi_speed_1e6_m_per_s": 0.66, "coupling_weighted_logarithmic_mean_phonon_energy_meV": 14, "coupling_weighted_root_mean_square_phonon_energy_meV": 16, "lambda_times_mean_square_phonon_energy_meV2": 100, "phonon_energy_below_which_half_of_lambda_lies_meV": 13, "highest_phonon_energy_meV": 27}, "structure": {"cell": {"a": 11.394}, "sites": [["Y", "24d", 0, 0.25, 0.25], ["Sc", "4a", 0, 0, 0], ["Se", "8c", 0.25, 0.25, 0.25], ["Se", "24e", 0.2451, 0, 0]], "relaxed_in": "r²SCAN+rVV10", "starting_structure": "a calculated one from the Alexandria database"}, "ground_state": {"method": "r²SCAN+rVV10", "program": "dft", "energy_above_hull_meV_per_atom": 7, "magnetic_order": "none"}, "notes_on_the_results": {"notes": ["The values aren't for the structure given, but for the one to which it relaxes again in r²SCAN without dispersion forces, where its volume is 1.2% larger.", "The anisotropic transition temperature is from equations that let the gap vary over the Fermi surface, and follow the density of states away from the Fermi level. At a quarter of that temperature, the middle 90% of the states at the Fermi level have gaps of 0.043 to 0.103 meV, a spread of 79% of their mean. With a transition under 1 K, that spread is unsure, and isn't among the values.", "With an eighth of the points on the mesh for the Fermi surface, λ comes out within 1%, and the transition within 0.1 K. The full mesh's density of states is within 3% of the converged one. The phonons' own mesh wasn't refined. At q = (0.5, 0.5, 0.5) in the reciprocal axes of the cell that is given, where a distortion would double the primitive cell, the phonons are merely interpolated, so an instability there could be missed. Correcting the interpolated phonons on a finer mesh of k-points moves λ by an estimated 17%, so it is rougher than usual."]}, "run_times": {"this_property": ["r²SCAN single point, 2 runs (15 atoms): 10 s (3×3×3 k-mesh) and 32 s (6×6×6 k-mesh) on 4 vCPUs (Intel Xeon).", "r²SCAN relaxation (15 atoms, 5×5×5 k-mesh, 5 steps): 12 s on 16 vCPUs (Intel Xeon).", "r²SCAN DFPT electron–phonon coupling with its ground state, Boltzmann resistivity and Eliashberg equations (15 atoms, 108 k-points, 4-point q-mesh, 2,048-point fine k- and q-mesh): 62 min on 60 vCPUs (Intel Xeon).", "Together these used 62 vCPU-hours."]}}